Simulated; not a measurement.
{"formula": "HfSn(PO4)2", "space_group": "C2/m", "property": "elastic stiffness", "method": {"name": "r²SCAN, from the stresses under strains of about 1% with the atoms relaxed, at 0 K", "program": "dft", "known_error": "In our tests of r²SCAN on semiconductors and insulators without moments, the bulk modulus was typically 6% from the measured one (167 crystals), and the shear modulus 4%, mostly too high (57)."}, "notes": ["The constants are the independent ones, in Voigt's notation, with x along a and y in the plane of a and b.", "The first three moduli are a polycrystal's, as Hill's means of Reuss's and Voigt's bounds, and they give the sound speeds and the Debye temperature. The hydrostatic bulk modulus is a single crystal's, in the limit of zero pressure. The minimum conductivity is Cahill's estimate of what vibrations alone would carry in the same solid fully disordered, at high temperature, and isn't the crystal's.", "An elastically stable crystal can still have unstable vibrations.", "The values leave out spin–orbit coupling.", "The remaining notes are on the crystal's structure and ground state.", "The gap in r²SCAN is typically 20 to 30% too narrow, by our tests."], "caution": "Some of these results are doubtful; see the notes after them.", "structure": {"cell": {"a": 8.341, "b": 5.349, "c": 7.483, "beta": 89.74}, "sites": [["Hf", "2a", 0, 0, 0], ["Sn", "2c", 0, 0, 0.5], ["P", "4i", 0.3559, 0, 0.7721], ["O", "4i", 0.2329, 0, 0.9249], ["O", "4i", 0.2845, 0, 0.5877], ["O", "8j", 0.0371, 0.2639, 0.2017]], "relaxed_in": "r²SCAN", "starting_structure": "a calculated one from the Alexandria database"}, "values": {"bulk_modulus_GPa": 66.8, "shear_modulus_GPa": 39.3, "young_modulus_GPa": 98.6, "poisson_ratio": 0.25, "elastically_stable": true, "elastic_constants_GPa": {"C11": 98.1, "C12": 53.4, "C13": 36.6, "C22": 202, "C23": 59.8, "C33": 109, "C44": 48.4, "C55": 36.3, "C66": 41.6, "C15": 24.8, "C25": 28.6, "C35": 17.8, "C46": 15.9}, "density_g_per_cm3": 4.85, "hydrostatic_bulk_modulus_GPa": 54.8, "bulk_modulus_bounds_GPa": [54.8, 78.7], "shear_modulus_bounds_GPa": [36.1, 42.5], "universal_anisotropy_index": 1.3, "bulk_over_shear_modulus": 1.7, "young_moduli_along_x_y_z_GPa": [71.9, 151, 85.1], "linear_compressibilities_along_x_y_z_per_TPa": [9.43, 2.08, 6.73], "longitudinal_sound_speed_km_per_s": 4.96, "transverse_sound_speed_km_per_s": 2.85, "mean_sound_speed_km_per_s": 3.16, "debye_temperature_K": 392, "minimum_lattice_thermal_conductivity_W_per_m_K": 1.0}, "ground_state": {"method": "r²SCAN", "program": "dft", "energy_above_hull_meV_per_atom": 55, "magnetic_order": "none"}, "notes_on_the_results": {"notes": ["The crystal is so anisotropic that its polycrystal's bulk modulus, and what follows from that, is only a rough guide."]}, "run_times": {"this_property": ["r²SCAN relaxation in a fixed cell for the elastic constants, 9 runs (12 atoms, 120 k-points): from 10 s (2 steps) to 16 s (6 steps) on 16 vCPUs (AMD EPYC), summing to 2.0 min."]}}